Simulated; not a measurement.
{"formula": "TiV4Mo", "space_group": "F-43m", "property": "relaxed structure and formation energy", "method": {"name": "r²SCAN", "program": "dft", "known_error": "On alloys and other crystals with few anions or none in our tests, it missed measured formation enthalpies by 0.05 eV per atom and volumes by 1.5% on average. Its competing phases and elements may have used any of our builds. Put on one zero, their energies agreed within 0.13 meV per atom in nine of ten, but about one magnetic run in fifty ended in another state."}, "notes": ["A learned potential took the relaxation's first steps, and DFT finished it. No distortion of lower symmetry was looked for, except any that an order of spins or orbitals brings, so the crystal may be unstable against one.", "The hull is built from a list of measured and predicted phases of these elements, in the same method. Most of those were relaxed by a learned potential and then loosely by DFT, which in a few left the potential's cell as it was.", "In our tests the cohesive energies of 22 transition metals missed by 0.4 eV per atom on average, and a compound carries its elements' errors in proportion.", "The states at the Fermi level are averaged over about 0.1 eV.", "The formation energy is relative to ω-Ti (lower in r²SCAN than its usual form), bcc V and bcc Mo.", "Our list of phases has no other structure of this formula, so none was compared."], "structure": {"cell": {"a": 7.009}, "sites": [["Ti", "4a", 0, 0, 0], ["V", "16e", 0.6253, 0.6253, 0.6253], ["Mo", "4c", 0.25, 0.25, 0.25]], "relaxed_in": "r²SCAN", "before_relaxation": {"source": "a calculated one from the Alexandria database", "space_group": "F-43m", "cell": {"a": 7.045}, "sites": [["Ti", "4a", 0, 0, 0], ["V", "16e", 0.6252, 0.6252, 0.6252], ["Mo", "4c", 0.25, 0.25, 0.25]]}}, "values": {"formation_energy_eV_per_atom": -0.004, "energy_above_hull_meV_per_atom": 56, "cohesive_energy_eV_per_atom": 4.84, "band_gap_eV": 0.0, "states_at_fermi_level_per_eV_per_atom": 1.86, "unenhanced_sommerfeld_coefficient_mJ_per_K2_per_mol_of_atoms": 4.4, "density_g_per_cm3": 6.71, "volume_Å3_per_atom": 14.35, "magnetic_order": "none", "list_of_orders": [{"order": "parallel spins", "energy_meV_per_magnetic_atom": -0.4}, {"order": "no moments", "energy_meV_per_magnetic_atom": 0}], "dimensions_of_bonding": 3, "is_polar": false, "nearest_neighbours_Å": {"V–V": 2.47, "Ti–V": 2.91, "V–Mo": 2.91}, "neighbours": {"Ti": "12 V at 2.91 Å and 4 Mo at 3.03 Å", "V": "6 V (3 at 2.47 and 3 at 2.48 Å), 3 Ti at 2.91 Å and 3 Mo at 2.91 Å [icosahedron]", "Mo": "12 V at 2.91 Å and 4 Ti at 3.03 Å"}, "lowest_mixture_of_other_formulas": [{"formula": "TiV2", "space_group": "I4/mmm", "share_of_atoms": 0.5, "formation_energy_eV_per_atom": -0.016, "structure_is_from": "Alexandria"}, {"formula": "V3Mo2", "space_group": "R-3m", "share_of_atoms": 0.4, "formation_energy_eV_per_atom": -0.121, "structure_is_by_analogy": true}, {"formula": "V14Mo", "space_group": "P-1", "share_of_atoms": 0.1, "formation_energy_eV_per_atom": -0.04, "structure_is_from": "our own calculations"}], "energy_above_that_mixture_meV_per_atom": 56}, "notes_on_the_results": {"notes": ["This is the lowest state found from seven collinear starts. The list's distances and energies, per Ti or V atom, are from rougher runs with fewer k-points, on the structure relaxed from parallel spins. With the two compared states relaxed and with the full k-points, none of them keeps its moments."]}, "run_times": {"relaxation_and_ground_state": ["The learned potential PET-OMat, first guess at the structure, which DFT may not use (6 atoms): 10 s on 4 vCPUs (AMD EPYC).", "r²SCAN single point, 14 runs: from 6 s (6 atoms, 7×7×7 k-mesh, light settings) to 57 s (12 atoms, 216 k-points, spin-polarised, light settings) on 4 vCPUs (AMD EPYC), summing to 4.6 min.", "r²SCAN relaxation, 2 runs (6 atoms, 432 k-points, spin-polarised, 4 steps): 17 to 20 s each on 4 vCPUs (AMD EPYC).", "r²SCAN single point with band energies (6 atoms, 8×8×8 k-mesh, bands at 96 k-points): 11 s on 4 vCPUs (AMD EPYC).", "Together these used 22 vCPU-minutes."]}}